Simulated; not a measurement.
{"formula": "BaNd2BeO5", "space_group": "P2_1/c", "property": "orbital make-up of the electronic states", "method": {"name": "r²SCAN, with Löwdin's projections of the states", "program": "our DFT code", "known_error": "In our tests on 61 crystals, our DFT code and VASP agreed within 0.05 eV on a centre and 1 point on a share nine times in ten, but another choice of orbitals often changes a share by 10 to 60% of itself, and typically moves a centre by 0.1 eV, or by 0.3 for an early metal's d and 0.7 for a metal's p."}, "notes": ["Our DFT code projects the states on free atoms' orbitals, made orthogonal by Löwdin's method, and our own script averages over energy, so counts and shares are approximate.", "A shell's centre is the mean energy of the middle 80% of its filled states, over all its element's atoms, and its marks are the means around their 10% and 90% points. Its count includes its share of the bonds, so a formally empty shell has one too.", "What a shell has below the lowest energy that is counted, as in the 2s bands of N, O and F, is left out, so its count can be short.", "Energies are from the valence-band top, and states are counted down to −12 eV, or −17 for Ba 5p. A shell may have gaps between its marks, so its centre is a mean and needn't be a level. Weight in a distant band can pull a mark far out, and the centre too.", "The shares of the highest filled and the lowest empty state are means over any states that are degenerate with them. Those within 0.3 eV can differ, since a flatter band nearby can outweigh that state.", "The rest of the states lies in shells that aren't named, such as most elements' outer s, or in no orbital, as between the atoms. Most metals' empty p shells aren't projected on, so their neighbours' counts and shares take in part of that weight.", "The empty d shell of Ba is projected on for the shares, and not for the counts.", "The d shells of Ba and Nd are wide enough to take in part of the neighbours' states, so their weight in the filled states can be too high.", "These states are calculated without spin–orbit coupling, which would split Ba 5p.", "The remaining notes are on the crystal's structure and ground state.", "Nd is calculated as trivalent, with its 4f electrons held in the core, so their moment and levels are left out. Its PAW file is pslibrary's, regenerated with an added f projector that was set by agreement with VASP.", "The gap in r²SCAN is usually too narrow, but the 4f levels that are left out, above all Pr's and Tb's, can really lie inside a wide gap, and make the real one narrower still."], "values": {"filled_shells": {"Ba 5p": {"electrons_per_atom": 5.8, "centre_eV": -10.63, "lower_mark_eV": -11.1, "upper_mark_eV": -8.9}, "Nd 5d": {"electrons_per_atom": 1.3, "centre_eV": -2.23, "lower_mark_eV": -3.8, "upper_mark_eV": -0.9}, "O 2p": {"electrons_per_atom": 5.0, "centre_eV": -1.66, "lower_mark_eV": -3.4, "upper_mark_eV": -0.5}}, "shares_within_0.3_eV_of_the_valence_band_top_percent": {"O 2p": 94, "Nd 5d": 2, "Ba 5d": 1, "the rest": 4}, "shares_within_0.3_eV_of_the_conduction_band_bottom_percent": {"Nd 5d": 51, "Ba 5d": 32, "O 2p": 9, "the rest": 8}, "shares_of_the_highest_filled_state_percent": {"O 2p": 96, "the rest": 3}, "shares_of_the_lowest_empty_state_percent": {"Nd 5d": 46, "Ba 5d": 38, "O 2p": 6, "the rest": 11}}, "structure": {"cell": {"a": 7.436, "b": 6.694, "c": 9.748, "beta": 90.74}, "sites": [["Ba", "4e", 0.0208, 0.0823, 0.3269], ["Nd", "4e", 0.2559, 0.5937, 0.4773], ["Nd", "4e", 0.478, 0.0834, 0.3243], ["Be", "4e", 0.2605, 0.1921, 0.5968], ["O", "4e", 0.0695, 0.1924, 0.062], ["O", "4e", 0.2784, 0.5196, 0.0101], ["O", "4e", 0.279, 0.1303, 0.7687], ["O", "4e", 0.2839, 0.6665, 0.7178], ["O", "4e", 0.4404, 0.1809, 0.0652]], "relaxed_in": "r²SCAN", "starting_structure": "a measured one from the Crystallography Open Database"}, "ground_state": {"method": "r²SCAN", "program": "our DFT code", "energy_above_hull_meV_per_atom": 0, "magnetic_order_without_4f_moments": "none"}, "notes_on_the_results": {"notes": ["The highest energy at which Ba 5p holds most of the states is −10.10 eV, and the next band begins 5.70 eV above that."]}, "run_times": {"this_property": ["Our DFT code, r²SCAN single point with density of states, 2 runs (36 atoms, 48 k-points, 432-point k-mesh for the density of states): 1.8 to 1.9 min each on 16 vCPUs (AMD EPYC).", "Of these, the runs added for the analysis of the shells (methods run: r²SCAN) used 30 vCPU-minutes.", "Of these, the runs added for the analysis of the band edges (methods run: r²SCAN) used 28 vCPU-minutes.", "A calculation may also rest on runs that weren't added for it."]}}